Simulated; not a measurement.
{"formula": "NdRe4Si2", "space_group": "Pnnm", "property": "relaxed structure and formation energy", "method": {"name": "r²SCAN", "program": "our DFT code", "known_error": "On compounds of trivalent lanthanides with 4f in the core in our tests, it missed measured volumes by 1.5% and five formation enthalpies by 0.1 eV per atom on average. Its competing phases and elements may have used any of our builds. Put on one zero, their energies agreed within 0.13 meV per atom in nine of ten, but about one magnetic run in fifty ended in another state."}, "notes": ["A learned potential took the relaxation's first steps, and DFT finished it. No distortion of lower symmetry was looked for, except any that an order of spins or orbitals brings, so the crystal may be unstable against one.", "The values with spin–orbit coupling rest on a further run, with no atom moved. All the others leave it out. In our tests on six compounds, our DFT code and VASP differed by 0.01 eV per atom on average in the coupling's effect on the formation energy. The coupling's change in the states at the Fermi level is from a coarse mesh of k-points, which in our tests left it up to 0.06 per eV per atom off.", "The hull is built from a list of measured and predicted phases of these elements, in the same method. Most of those were relaxed by a learned potential and then loosely by DFT, which in a few left the potential's cell as it was.", "The states at the Fermi level are averaged over about 0.1 eV.", "A label such as Re1 counts that element's sites, in the structure's order.", "The formation energy is relative to double hcp Nd, hcp Re and diamond Si.", "Nd is calculated as trivalent, with its 4f electrons held in the core, so their moment and levels are left out. Its PAW file is pslibrary's, regenerated with an added f projector that was set by agreement with VASP.", "Holding 4f in the core leaves false steps in formation energy from one lanthanide to the next. The energy above the hull mostly cancels these steps. A frozen 4f shell overstates the lanthanides' contraction.", "Its values with spin–orbit coupling are our DFT code's without it, plus the changes that VASP finds in r²SCAN, since our DFT code can't add it with our PAW files that hold 4f electrons in the core."], "structure": {"cell": {"a": 7.265, "b": 15.501, "c": 4.168}, "sites": [["Nd", "4g", 0.0816, 0.1179, 0], ["Re", "4g", 0.0637, 0.581, 0], ["Re", "4g", 0.2315, 0.3198, 0], ["Re", "4g", 0.3645, 0.9474, 0], ["Re", "4g", 0.4942, 0.207, 0], ["Si", "4g", 0.2026, 0.7261, 0], ["Si", "4g", 0.325, 0.4746, 0]], "relaxed_in": "r²SCAN", "before_relaxation": {"source": "a calculated one from the Materials Project", "space_group": "Pnnm", "cell": {"a": 7.269, "b": 15.526, "c": 4.173}, "sites": [["Nd", "4g", 0.082, 0.118, 0], ["Re", "4g", 0.0641, 0.5811, 0], ["Re", "4g", 0.2324, 0.3199, 0], ["Re", "4g", 0.364, 0.9474, 0], ["Re", "4g", 0.4943, 0.2072, 0], ["Si", "4g", 0.2024, 0.7263, 0], ["Si", "4g", 0.3254, 0.4746, 0]]}}, "values": {"formation_energy_eV_per_atom": -0.488, "energy_above_hull_meV_per_atom": 0, "band_gap_eV": 0.0, "states_at_fermi_level_per_eV_per_atom": 0.4, "unenhanced_sommerfeld_coefficient_mJ_per_K2_per_mol_of_atoms": 0.94, "density_g_per_cm3": 13.38, "volume_Å3_per_atom": 16.76, "magnetic_order_without_4f_moments": "none", "formation_energy_with_spin_orbit_eV_per_atom": -0.471, "band_gap_with_spin_orbit_eV": 0.0, "states_at_fermi_level_with_spin_orbit_per_eV_per_atom": 0.43, "dimensions_of_bonding": 3, "is_polar": false, "nearest_neighbours_Å": {"Re–Si": 2.43, "Nd–Si": 3.1}, "neighbours": {"Nd": "7 Si at 3.10 to 3.18 Å, 10 Re at 3.30 to 3.48 Å and 1 Nd at 3.84 Å", "Re1": "2 Si at 2.47 and 2.51 Å, 8 Re at 2.57 to 2.98 Å and 2 Nd at 3.36 Å [1 more Si at 2.95 Å]", "Re2": "3 Si (1 at 2.49 and 2 at 2.59 Å), 6 Re at 2.59 to 2.96 Å and 3 Nd (1 at 3.31 and 2 at 3.43 Å) [1 more Si at 3.23 Å]", "Re3": "2 Si at 2.53 Å, 8 Re (4 at 2.56 to 2.60 and 4 at 2.96 to 2.98 Å) and 2 Nd at 3.35 and 3.40 Å", "Re4": "3 Si (1 at 2.43 and 2 at 2.54 Å), 6 Re at 2.59 to 2.89 Å and 3 Nd (1 at 3.30 and 2 at 3.48 Å)", "Si1": "6 Re at 2.43 to 2.59 Å and 3 Nd (2 at 3.10 and 1 at 3.18 Å)", "Si2": "4 Re (1 at 2.49, 1 at 2.51 and 2 at 2.53 Å), 1 Si at 2.66 Å and 4 Nd (2 at 3.12 and 2 at 3.14 Å) [1 more Re at 2.95 Å]"}, "lowest_mixture_of_other_formulas": [{"formula": "NdRe2Si2", "space_group": "Imma", "share_of_atoms": 0.714, "formation_energy_eV_per_atom": -0.58, "structure_is_by_analogy": true}, {"formula": "Re", "share_of_atoms": 0.286}], "energy_above_that_mixture_meV_per_atom": -74}, "notes_on_the_results": {"notes": ["Another structure of this formula, one built by analogy with a form of PrRe₄Si₂, in space group Cmmm, lies 16 meV per atom above the crystal.", "The relaxed crystal is itself among the listed phases, one from the Materials Project, and the Materials Project or the COD lists a sample in its space group.", "No lower state came from starting with parallel spins."]}, "run_times": {"relaxation_and_ground_state": ["The learned potential PET-OMat, first guess at the structure, which DFT may not use (28 atoms): 12 s on 4 vCPUs (AMD EPYC).", "Our DFT code, r²SCAN single point (28 atoms, 24 k-points, spin-polarised): 46 s on 4 vCPUs (AMD EPYC).", "Our DFT code, r²SCAN single point, 4 runs (28 atoms): from 9 s (80 k-points, light settings) to 27 s (216 k-points) on 16 vCPUs (AMD EPYC), summing to 70 s.", "Our DFT code, r²SCAN relaxation (28 atoms, 84 k-points, 7 steps): 28 s on 16 vCPUs (AMD EPYC).", "Our DFT code, r²SCAN single point with band energies (28 atoms, 96 k-points, bands at 126 k-points): 48 s on 16 vCPUs (AMD EPYC)."]}}